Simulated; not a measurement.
{"formula": "MgCoRuP2", "space_group": "I-4m2", "property": "orbital make-up of the electronic states", "method": {"name": "r²SCAN, with Löwdin's projections of the states", "program": "our DFT code", "known_error": "In our tests on 61 crystals, our DFT code and VASP agreed within 0.05 eV on a centre and 1 point on a share nine times in ten, but another choice of orbitals often changes a share by 10 to 60% of itself, and typically moves a centre by 0.1 eV, or by 0.3 for an early metal's d and 0.7 for a metal's p."}, "notes": ["Our DFT code projects the states on free atoms' orbitals, made orthogonal by Löwdin's method, and our own script averages over energy, so counts and shares are approximate.", "A shell's centre is the mean energy of the middle 80% of its filled states, over all its element's atoms, and its marks are the means around their 10% and 90% points. Its count includes its share of the bonds, so a formally empty shell has one too.", "Energies are from the Fermi level, and states are counted down to −12 eV, or −17 for P 3p. A shell may have gaps between its marks, so its centre is a mean and needn't be a level. Weight in a distant band can pull a mark far out, and the centre too.", "Densities of states are of both spins, and are converged to about 5%, except beside narrow peaks and in dips. Those at the Fermi level are averaged over about 0.1 eV, so beside a steep edge they take in its tail.", "The rest of the states lies in shells that aren't named, such as most elements' outer s, or in no orbital, as between the atoms. Most metals' empty p shells aren't projected on, so their neighbours' counts and shares take in part of that weight.", "The remaining notes are on the crystal's structure and ground state.", "r²SCAN puts the magnetic metals Cr, Fe and Co too low in energy beside many of their compounds, so one that has been made can seem unstable, most of all where that element is among its competing phases."], "structure": {"cell": {"a": 3.863, "c": 9.194}, "sites": [["Mg", "2a", 0, 0, 0], ["Co", "2c", 0, 0.5, 0.25], ["Ru", "2d", 0, 0.5, 0.75], ["P", "4e", 0, 0, 0.3791]], "relaxed_in": "r²SCAN", "starting_structure": "a calculated one from the Alexandria database"}, "values": {"filled_shells": {"Co 3d": {"electrons_per_atom": 8.1, "centre_eV": -2.3, "lower_mark_eV": -4.6, "upper_mark_eV": -1.0}, "Ru 4d": {"electrons_per_atom": 7.6, "centre_eV": -3.69, "lower_mark_eV": -6.8, "upper_mark_eV": -1.2}, "P 3p": {"electrons_per_atom": 3.7, "centre_eV": -5.75, "lower_mark_eV": -8.5, "upper_mark_eV": -2.6}}, "states_at_the_fermi_level_per_eV_per_atom": 0.3, "mean_states_per_eV_per_atom_in_ranges_from_the_fermi_level": {"−1.5 to 0 eV": 0.52, "−0.3 to 0 eV": 0.29, "0 to 0.3 eV": 0.56, "0 to 1.5 eV": 0.46}, "shares_at_the_fermi_level_percent": {"Co 3d": 34, "Ru 4d": 26, "P 3p": 22, "the rest": 17}, "states_at_the_fermi_level_per_eV_per_atom_of_its_element": {"Co 3d": 0.5, "Ru 4d": 0.39, "P 3p": 0.17}}, "ground_state": {"method": "r²SCAN", "program": "our DFT code", "energy_above_hull_meV_per_atom": 57, "magnetic_order": "none"}, "notes_on_the_results": {"notes": ["Within 1.5 eV of the Fermi level the density of states, per eV and atom and averaged over about 0.1 eV, is highest (0.86) at the lower end of that range. Within 1.5 eV of the Fermi level it is lowest (0.26) at +0.55 eV."]}, "run_times": {"this_property": ["Our DFT code, r²SCAN single point with density of states (5 atoms, 10×10×10 k-mesh, 18×18×18 k-mesh for the density of states): 41 s on 4 vCPUs (AMD EPYC)."]}}